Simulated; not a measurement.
{"formula": "GdP", "space_group": "Fm-3m", "property": "magnetic moments under pressure", "method": {"name": "r²SCAN, from cells of slightly less and more volume with the shape and atoms relaxed, at 0 K", "program": "dft", "known_error": "In our tests of r²SCAN on three strongly magnetic metals, the net moment's fall with pressure was within 12% of the measured one in two of them, but three times too small in YFe₂, and in 29 crystals whose d ln m/d ln V was 1 or more, another meta-GGA found no magnetic order in half, and typically differed by a factor of two in the rest."}, "notes": ["The remaining notes are on the crystal's structure and ground state.", "r²SCAN can choose the wrong magnetic order in a metal."], "caution": "The crystal's structure or ground state is in some doubt; see the notes after the results.", "values": {"log_moment_slope_with_log_volume": 0.01, "hydrostatic_bulk_modulus_GPa": 85.0}, "structure": {"cell": {"a": 5.744}, "sites": [["Gd", "4a", 0, 0, 0], ["P", "4b", 0.5, 0.5, 0.5]], "relaxed_in": "r²SCAN", "starting_structure": "a calculated one from the Materials Project"}, "ground_state": {"method": "r²SCAN", "program": "dft", "energy_above_hull_meV_per_atom": 0, "magnetic_order": "antiferromagnetic", "kind_of_order_is_decided_in_this_method": false}, "notes_on_the_results": {"notes": ["With 2% less and more volume (steps of 0.02 in ln V), and the shape and atoms relaxed, in the same magnetic order, the pressure changes by +1.76 and −1.64 GPa, which is a bulk modulus of 85.0 GPa.", "The integral of the spin density's size, which is 3.60 μB per atom, changes by −0.03% when squeezed and by +0.03% when stretched, so d ln m/d ln V is 0.01.", "The remaining notes are on the crystal's structure and ground state.", "The magnetic order is undecided, since the lowest states are too close to rank with confidence."]}, "run_times": {"this_property": ["r²SCAN relaxation in a fixed cell, 5 runs (4 atoms, 2,048 k-points, spin-polarised, 1 step): 11 to 13 s each on 16 vCPUs (AMD EPYC), summing to 58 s."]}}